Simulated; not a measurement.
{"formula": "NbIrSe4", "space_group": "Cm", "property": "Bader charges", "method": {"name": "r²SCAN+rVV10, with Bader's analysis of the density", "program": "our DFT code", "known_error": "In our tests on over 100 crystals, our DFT code's and VASP's mean charges of an element differed by 0.01 e in the median, and by about 0.3 e at most, in perchlorates, where our DFT code's match a calculation with all the electrons."}, "notes": ["Sites are numbered by element in the order of the structure's list, and are given only where an element's atoms differ by 0.05 e or more.", "A Bader charge is not an oxidation state: in a salt it's usually smaller, and in an alloy it also counts how the atoms share the space.", "Our own script averages the atoms' charges, and gives any maximum of the density on a bond between two like atoms of a non-metal or metalloid to those atoms.", "The values leave out spin–orbit coupling."], "caution": "The crystal's structure or ground state is in some doubt; see the notes after the results.", "values": {"mean_charges_e": {"Ir": 0.09, "Nb": 1.69, "Se": -0.45}, "charges_of_unlike_sites_e": {"Se1": -0.56, "Se2": -0.35, "Se3": -0.35, "Se4": -0.53}, "mean_basin_volumes_Å3": {"Ir": 16.7, "Nb": 12.7, "Se": 25.5}}, "structure": {"cell": {"a": 13.208, "b": 3.598, "c": 5.873, "beta": 109.68}, "sites": [["Ir", "2a", 0, 0, 0], ["Nb", "2a", 0.49, 0, 0.5967], ["Se", "2a", 0.1034, 0, 0.4494], ["Se", "2a", 0.3927, 0, 0.1084], ["Se", "2a", 0.6344, 0, 0.9905], ["Se", "2a", 0.8526, 0, 0.5953]], "relaxed_in": "r²SCAN+rVV10", "starting_structure": "a calculated one from the Alexandria database"}, "ground_state": {"method": "r²SCAN+rVV10", "program": "our DFT code", "energy_above_hull_meV_per_atom": 10, "magnetic_order": "none"}, "notes_on_the_results": {"notes": ["The remaining notes are on the crystal's structure and ground state.", "The crystal lies 10 meV per atom above another structure of this formula, one built by analogy with a form of NbIrTe₄, in space group Pmn2_1.", "In r²SCAN+rVV10, a gap as narrow as this crystal's is often half the real one, or less."]}, "run_times": {"this_property": ["Our DFT code, r²SCAN+rVV10 single point with Bader charges (6 atoms, 336 k-points): 38 s on 4 vCPUs (AMD EPYC)."]}}